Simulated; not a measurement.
{"formula": "Hf2VB2", "space_group": "P4/mbm", "property": "magnetic moments under pressure", "method": {"name": "r²SCAN, from cells of slightly less and more volume with the shape and atoms relaxed, at 0 K", "program": "dft", "known_error": "In our tests of r²SCAN on three strongly magnetic metals, the net moment's fall with pressure was within 12% of the measured one in two of them, but three times too small in YFe₂, and in 29 crystals whose d ln m/d ln V was 1 or more, another meta-GGA found no magnetic order in half, and typically differed by a factor of two in the rest."}, "notes": ["The values leave out spin–orbit coupling.", "The remaining notes are on the crystal's structure and ground state.", "r²SCAN can give a metal moments that are too large, or that the real one lacks, and can choose the wrong order."], "caution": "The crystal's structure or ground state is in some doubt; see the notes after the results.", "structure": {"cell": {"a": 6.222, "c": 3.417}, "sites": [["Hf", "4g", 0.1808, 0.6808, 0], ["V", "2b", 0, 0, 0.5], ["B", "4h", 0.3954, 0.8954, 0.5]], "relaxed_in": "r²SCAN", "starting_structure": "a calculated one from the Alexandria database"}, "values": {"log_moment_slope_with_log_volume": 0.96, "hydrostatic_bulk_modulus_GPa": 186}, "ground_state": {"method": "r²SCAN", "program": "dft", "energy_above_hull_meV_per_atom": 15, "magnetic_order": "antiferromagnetic"}, "notes_on_the_results": {"notes": ["With 2% less and more volume (steps of 0.02 in ln V), and the shape and atoms relaxed, in the same magnetic order, the pressure changes by +3.85 and −3.59 GPa, which is a bulk modulus of 186 GPa. Each 1% of volume changes a by 0.33% and c by 0.34%.", "The integral of the spin density's size, which is 0.58 μB per atom, changes by −1.99% when squeezed and by +1.84% when stretched, so d ln m/d ln V is 0.96.", "The remaining notes are on the crystal's structure and ground state.", "A non-collinear magnetic order, of which none was calculated, is likely to be lower."]}, "run_times": {"this_property": ["r²SCAN relaxation in a fixed cell, 5 runs (20 atoms, 320 k-points, spin-polarised): from 42 s (3 steps) to 1.9 min (4 steps) on 16 vCPUs (Intel Xeon), summing to 6.3 min."]}}